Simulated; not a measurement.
{"what": "The least recoil energy that knocks SiCl off a surface, as in sputtering and in the ion step of plasma atomic layer etching", "surface": "Si(100)-(2×1), with one OH and one H on each dimer, and every OH on the same side of the row, then modified (OH replaced by Cl: 4 in the cell, or 3.4 per nm²)", "kick": "It's given to the group SiCl, led by its Si, along the outward normal. All its atoms get the same velocity, whereas a real collision usually hits one. Of a recoil of the Si alone, only 44% would be the motion of the group as a whole, so its threshold could be quite different.", "series": "Other records change the material, its ending, the modifier, its coverage, the kicked atoms or the angle.", "method": "Born–Oppenheimer molecular dynamics in plane-wave PAW DFT, with r²SCAN in VASP, a cutoff of 400 eV and no dipole correction. It has a shifted 2×2 mesh, Gaussian smearing of 0.08 eV, whose free energy it follows, and the PAW files Cl, H and Si.", "search": "The kicked atoms are given one common velocity, and the rest start still, at 0 K. Velocity Verlet moves them on VASP's forces, with no thermostat and a time step that keeps each move under about 0.1 Å. As bonds stretch, the electrons are solved again from spin-polarised starts, and a lower state is taken. A trial near the threshold then goes back to about where that state became the lower. The energy that it still gains is added to the outward motion of the kicked atoms and their ligands. A trial ends once the leading atom has turned back, or has come clear, with whatever it carries, by 2.5 Å more than the covalent radii's sum and at least 4 Å, or by 0.8 Å less once it's over the whole slab and pulled by under 0.2 eV/Å. One that does neither in 1.6 ps or 700 steps, or that nears the slab's next image, counts as not leaving. One that is clear counts as leaving if it has energy to spare. That is its kinetic energy along the normal, less the binding that remains and the numerical drift of the total energy, of which a hot molecule, or one with atoms that weren't kicked, is charged only its rise's share. The binding comes from the slab and the fragment calculated apart, each neutral and as it stands. Kicks are tried until one that takes it off and one that doesn't lie within 6%. That assumes that a stronger kick never does less, which can fail where the atom runs into others or can take them with it. Where that seemed likely, a weaker kick was tried too.", "limits": "This is one site and one direction, and counts only the first flight. What leaves is taken to be neutral, and the electrons stay in their lowest state that was found. Their total spin is free to change, which a real flight may be too quick for, and would then cost more. There are no vibrations, which would spread the threshold, and no spin–orbit coupling, which would lower it for a heavy open-shell atom. It isn't the ion energy at which sputtering begins, since an ion passes on only part of its energy, and that has to be turned outwards.", "check_against_measurements": "Three thresholds in r²SCAN were checked against electron-beam damage. A threshold's largest part is the energy to free an atom, which was checked by 24 elements' cohesive energies, without zero-point or spin–orbit terms. In r²SCAN those are a mean of 0.36 eV (6%) off, and the differences between elements 0.51 eV (25%), of which 94% have the right sign. The three thresholds meet the marks that were set beforehand, but those differences miss theirs, of 20%, so a comparison between elemental solids is rough. Si's own cohesive energy is 4.67 eV, 0.2% over its sublimation enthalpy at 298 K (CODATA, 1989). Its bonds to other elements weren't checked.", "slab": "Cl₄H₂₀Si₅₆, over 118 Å². The slab was cut from the bulk crystal, with 7 atomic layers and an H-capped back. The lowest 2 layers and their H are held. The best arrangements from annealing with the learned potential PET-MAD-S were at most 0.01 eV lower in DFT. The modified layer is the lowest, in r²SCAN+rVV10 in our DFT code, of those that learned potentials proposed after 6,635 trial structures. A plasma leaves a layer that is less ordered, and often thicker. Its lattice is r²SCAN+rVV10's, from our DFT code. Its free atoms were relaxed in r²SCAN in VASP, to a largest force of 0.03 eV/Å.", "threshold_in_r²SCAN": {"eV": 9.74, "between_eV": [9.658, 10.19], "found": "where the spare energy vanishes, by interpolation", "the_Si_leaves_just_above_it_as": "SiCl", "ratio_to_the_frozen_removal_energy": 1.55}, "the_kicked_atoms": {"about": "In r²SCAN, before the kick. Bonds are judged by distance, up to 1.25 times the covalent radii's sum, but none is counted between a compound's cations, and only one for an H on a non-metal. Bader's charges scatter by about 0.1 e between like atoms, and divide a bond between the host's own atoms unreliably.", "kicked_mass_Da": 63.5, "depth_of_the_Si_under_the_highest_atom_Å": 1.95, "bonds_to_the_rest_Å": {"Si–Si": [2.35, 2.35, 2.42]}, "bonds_within_the_group_Å": {"Si–Cl": [2.07]}, "Bader_charges_e": {"the_kicked_Si": 0.63, "the_whole_group": -0.12, "mean_of_the_atoms_that_hold_it": {"Si": 0.25}}, "the_slab's_gap_on_these_k_points_eV": 1.63}, "frozen_removal_energy": {"about": "The energy to take the kicked atoms far away with every atom frozen, theirs and the slab's, as single points on the r²SCAN structure. The slab and the free atoms are each neutral, and each the lowest that a few starting spins led to. The other methods start from r²SCAN's electronic states, and only rVV10 has long-range dispersion. Nothing relaxes, so it's more than a desorption energy.", "eV": {"r²SCAN": 6.29, "r²SCAN+rVV10": 6.53, "PBEsol": 6.25, "RPBE": 5.49, "HSE06": 6.34}, "the_methods": "agree that it costs energy", "spread_eV": 1.04, "spread_%_of_r²SCAN's": 16.6, "moments_in_r²SCAN_μB": {"free SiCl": 1, "the slab that is left": 1.0}}, "trials_in_r²SCAN": [{"kick_eV": 9.102, "outcome": "the Si turned back, while still moving fast sideways", "after_fs": 195, "steps_calculated": 92, "highest_rise_of_the_group's_centre_Å": 3.14, "drift_of_the_total_energy_%_of_the_kick": 1.6}, {"kick_eV": 9.658, "outcome": "SiCl comes clear, but would fall back", "after_fs": 201, "steps_calculated": 95, "highest_rise_of_the_group's_centre_Å": 3.95, "kinetic_energy_along_the_normal_eV": 0.07, "binding_that_remains_eV": 0.12, "spare_eV": -0.12, "gained_by_changes_of_spin_state_eV": 0.01, "drift_of_the_total_energy_%_of_the_kick": 1.6}, {"kick_eV": 10.19, "outcome": "SiCl leaves", "after_fs": 149, "steps_calculated": 72, "highest_rise_of_the_group's_centre_Å": 4.16, "kinetic_energy_along_the_normal_eV": 0.81, "binding_that_remains_eV": 0.15, "spare_eV": 0.61, "gained_by_changes_of_spin_state_eV": 0.03, "drift_of_the_total_energy_%_of_the_kick": 0.7}, {"kick_eV": 11.38, "outcome": "SiCl leaves", "after_fs": 90, "steps_calculated": 48, "highest_rise_of_the_group's_centre_Å": 3.62, "kinetic_energy_along_the_normal_eV": 3.09, "binding_that_remains_eV": 0.24, "spare_eV": 2.8, "gained_by_changes_of_spin_state_eV": 0.13, "drift_of_the_total_energy_%_of_the_kick": 0.6}], "the_slowest_flight_that_left": {"about": "In r²SCAN, after the kick of 10.19 eV. The rise, the kinetic energy and the pull are along the normal, for the centre of mass of the kicked atoms with any ligands that hung on them, less any that have broken away. Their moment is that within the PAW spheres, which hold only part of it.", "columns": ["fs", "rise_Å", "kinetic_energy_eV", "the_cell's_potential_energy_eV", "pull_back_eV_per_Å", "moment_μB"], "rows": [[9.44, 0.52, 9.2, 0.97, 3.52, 0.0], [19.54, 1.02, 7.02, 2.86, 4.86, 0.0], [32.53, 1.56, 4.48, 4.93, 3.84, 0.0], [47.57, 2.06, 3.07, 6.16, 1.94, 0.0], [65.17, 2.56, 2.24, 6.93, 1.7, 0.0], [84.97, 3.02, 1.54, 7.21, 1.24, 0.0], [109.17, 3.5, 1.09, 7.93, 0.64, 0.17], [139.97, 4.02, 0.84, 8.07, 0.29, 0.28]], "hardest_pull_eV_per_Å": 4.95, "at_a_rise_of_Å": 1.18, "as_SiCl_comes_clear": {"angle_from_the_normal_deg": 22, "kinetic_energy_of_its_sideways_motion_eV": 0.13, "kinetic_energy_of_its_rotation_and_vibration_eV": 0.22, "kinetic_energy_of_the_slab_eV": 1.14, "largest_move_of_an_atom_of_the_slab_Å": 1.04}}, "tests_of_the_method": {"The frozen removal energy in r²SCAN on a Γ-centred 3×3 mesh": {"eV": 6.29, "difference_eV": 0.0, "difference_%": 0.0}, "The frozen removal energy in r²SCAN with harder or semicore PAW files at 600 eV": {"eV": 6.29, "difference_eV": 0.0, "difference_%": 0.0}}, "structure": {"about": "In Å, with atoms counted from 0.", "cell": [[10.872, 0.0, 0.0], [0.0, 10.872, 0.0], [0.0, 0.0, 24.9]], "symbols": ["Si", "Si", "Si", "Si", "Si", "Si", "Si", "Si", "Si", "Si", "Si", "Si", "Si", "Si", "Si", "Si", "H", "H", "H", "H", "H", "H", "H", "H", "H", "H", "H", "H", "H", "H", "H", "H", "Si", "Si", "Si", "Si", "Si", "Si", "Si", "Si", "Si", "Si", "Si", "Si", "Si", "Si", "Si", "Si", "Si", "Si", "Si", "Si", "Si", "Si", "Si", "Si", "Si", "Si", "Si", "Si", "Si", "Si", "Si", "Si", "Si", "Si", "Si", "Si", "Si", "Si", "Si", "Si", "H", "Cl", "H", "Cl", "Cl", "Cl", "H", "H"], "positions": [[5.436, 5.436, 2.928], [8.154, 8.154, 2.928], [5.436, 0.0, 2.928], [8.154, 2.718, 2.928], [0.0, 5.436, 2.928], [2.718, 8.154, 2.928], [0.0, 0.0, 2.928], [2.718, 2.718, 2.928], [9.513, 6.795, 4.287], [1.359, 9.513, 4.287], [9.513, 1.359, 4.287], [1.359, 4.077, 4.287], [4.077, 6.795, 4.287], [6.795, 9.513, 4.287], [4.077, 1.359, 4.287], [6.795, 4.077, 4.287], [4.63, 4.63, 2.006], [6.242, 6.242, 2.006], [7.348, 7.348, 2.006], [8.959, 8.959, 2.006], [4.632, 10.068, 2.0], [6.239, 0.804, 2.0], [7.35, 1.914, 2.0], [8.957, 3.522, 2.0], [0.804, 6.239, 2.0], [10.068, 4.632, 2.0], [3.522, 8.957, 2.0], [1.914, 7.35, 2.0], [0.806, 0.806, 2.006], [10.066, 10.066, 2.006], [1.912, 1.912, 2.006], [3.524, 3.524, 2.006], [8.177, 5.412, 5.644], [0.021, 8.132, 5.643], [8.132, 0.021, 5.643], [10.848, 2.742, 5.644], [2.696, 5.457, 5.643], [5.412, 8.178, 5.644], [2.742, 10.848, 5.644], [5.457, 2.697, 5.643], [1.359, 6.795, 7.077], [4.077, 9.513, 7.087], [1.359, 1.359, 6.917], [4.077, 4.077, 6.923], [6.795, 6.795, 6.917], [9.513, 9.513, 6.923], [6.795, 1.359, 7.077], [9.513, 4.077, 7.087], [0.004, 5.44, 8.481], [2.714, 8.15, 8.481], [0.004, 10.875, 8.239], [2.714, 2.714, 8.239], [5.439, 5.44, 8.239], [8.15, 8.15, 8.239], [5.44, 10.876, 8.481], [8.149, 2.714, 8.481], [4.139, 6.714, 9.726], [6.876, 9.451, 9.726], [4.015, 1.44, 9.726], [6.714, 4.139, 9.727], [9.451, 6.876, 9.726], [1.278, 9.574, 9.726], [9.574, 1.278, 9.726], [1.44, 4.015, 9.726], [3.225, 4.928, 10.967], [5.939, 7.65, 10.916], [2.214, 0.504, 10.916], [4.928, 3.226, 10.967], [7.65, 5.94, 10.917], [10.364, 8.661, 10.967], [8.661, 10.364, 10.967], [0.504, 2.214, 10.916], [8.273, 10.752, 12.352], [8.138, 5.452, 12.868], [5.316, 2.838, 12.352], [2.704, 0.015, 12.867], [0.014, 2.704, 12.868], [5.45, 8.14, 12.868], [10.751, 8.273, 12.352], [2.838, 5.316, 12.352]], "held_atoms": [0, 1, 2, 3, 4, 5, 6, 7, 8, 9, 10, 11, 12, 13, 14, 15, 16, 17, 18, 19, 20, 21, 22, 23, 24, 25, 26, 27, 28, 29, 30, 31], "kicked_atoms": [65, 77], "direction_of_the_kick": [0, 0, 1], "moves_of_over_0.2_Å_by_the_end_of_the_trial_at_10.19_eV": {"Si 48": [-0.11, 0.04, 0.26], "Si 52": [0.1, 0.1, 0.22], "Si 53": [-0.1, -0.1, 0.22], "Si 55": [-0.04, 0.11, 0.27], "Si 56": [0.2, 0.35, 0.07], "Si 57": [-0.35, -0.2, 0.07], "Si 59": [0.09, 0.17, 0.39], "Si 60": [-0.17, -0.09, 0.39], "Si 62": [-0.16, -0.05, 0.14], "Si 63": [0.05, 0.16, 0.13], "Si 64": [0.18, 0.26, 0.06], "Si 65": [-0.39, 0.38, 4.07], "Si 68": [0.13, -0.13, 0.79], "Si 70": [-0.26, -0.18, 0.06], "H 72": [-0.21, -0.15, 0.07], "Cl 73": [0.71, -0.7, 0.3], "H 74": [-0.2, 0.09, 0.15], "Cl 76": [0.15, -0.14, 0.09], "Cl 77": [0.95, -0.94, 4.24], "H 78": [-0.09, 0.19, 0.16], "H 79": [0.15, 0.21, 0.07]}}, "run_times": ["r²SCAN relaxation in VASP (80 atoms): 173 s on 32 vCPUs (Intel Xeon).", "single point in VASP (r²SCAN), 9 runs (78 to 80 atoms): 65 to 1,073 s each on 32 vCPUs (AMD EPYC, Intel Xeon).", "single points of a free atom or molecule in VASP, in several spin states (r²SCAN), 5 runs (2 atoms): 43 to 93 s each on 16 vCPUs (AMD EPYC).", "a leg of a r²SCAN trajectory in VASP, 8 runs (80 atoms): 910 to 4,833 s each on 32 vCPUs (AMD EPYC, Intel Xeon).", "single points in VASP (r²SCAN, r²SCAN+rVV10, PBEsol, RPBE), 2 runs (78 to 80 atoms): 152 to 408 s each on 32 vCPUs (AMD EPYC).", "single points of a free atom or molecule in VASP, in several spin states (r²SCAN, r²SCAN+rVV10, PBEsol, RPBE) (2 atoms): 92 s on 16 vCPUs (AMD EPYC).", "r²SCAN single point in VASP, with Bader's charges by critic2 (80 atoms): 136 s on 32 vCPUs (AMD EPYC).", "single points in VASP (r²SCAN, HSE06), 2 runs (78 to 80 atoms): 618 to 1,210 s each on 32 vCPUs (AMD EPYC, Intel Xeon).", "single points of a free atom or molecule in VASP, in several spin states (r²SCAN, HSE06) (2 atoms): 99 s on 16 vCPUs (AMD EPYC)."]}